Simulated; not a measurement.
{"series": "The Σ3 (55-7)/(-1-13)[1-10] asymmetric tilt boundary in rock salt crystals", "what_changes": "the crystal", "about": "These values are gathered from the members' own records, and the series may have further members that aren't given here. A pair of members is compared in the methods that have both. The methods disagree on it if two put it in opposite orders, each by more than any stated margin, and it's otherwise too close to tell if one is within that margin. Signs are counted likewise. A percentage is null where the mean size is within the margin. Agreement between methods doesn't show that they're right.", "quantities": [{"quantity": "the boundary's energy, in J/m²", "methods_and_checks": [{"for": ["MgO"], "about": "DFT at 0 K in the DFT code, on the lowest form that a search with potentials found, but for any that was set aside. r²SCAN relaxed it, and HSE06 and PBEsol are single points, scaled to their own bulk volumes. The boundary has the crystal's own composition. The parted faces keep the boundary's repeat, or a small multiple of it, with no larger reconstruction, and may keep part of the boundary. A larger repeat or a further search may find a weaker cut. Too few measurements could be compared to pass or fail our energies of oxides' boundaries. The mean error of r²SCAN was 0.83 J/m² for 2 loosely measured polycrystals, MgO and Al₂O₃ (45% of their size). Two or three ordered boundaries stood for each."}, {"for": ["TiN"], "about": "DFT at 0 K in the DFT code, on the lowest form that a search with potentials found, but for any that was set aside. r²SCAN relaxed it, and PBEsol and RPBE are single points, scaled to their own bulk volumes. The boundary has the crystal's own composition. The parted faces keep the boundary's repeat, or a small multiple of it, with no larger reconstruction, and may keep part of the boundary. A larger repeat or a further search may find a weaker cut. Our energies of conducting compounds' boundaries have no lab check, as we found no usable measurement."}], "members": [{"member": "MgO", "r²SCAN": 2.474, "HSE06": 2.376, "PBEsol": 2.345}, {"member": "TiN", "r²SCAN": 2.512, "PBEsol": 2.586, "RPBE": 2.207}], "agreement": {"margin": 0.02, "all methods": {"on_each_member's_sign": {"agree": 2, "disagree": 0}, "on_each_pair's_order": {"agree": 1, "disagree": 0}}, "PBEsol against r²SCAN": {"on_each_member's_sign": {"agree": 2, "disagree": 0}, "on_each_pair's_order": {"agree": 1, "disagree": 0}, "mean_difference": -0.0275, "mean_absolute_difference_as_percent_of_the_mean_size": 4.1, "mean_absolute_difference_in_changes_between_members_as_percent_of_their_mean_size": 534.2}}}, {"quantity": "the work of separation, in J/m²", "methods_and_checks": [{"for": ["MgO"], "about": "DFT at 0 K in the DFT code, on the lowest form that a search with potentials found, but for any that was set aside. r²SCAN relaxed it, and HSE06 and PBEsol are single points, scaled to their own bulk volumes. The boundary has the crystal's own composition. The parted faces keep the boundary's repeat, or a small multiple of it, with no larger reconstruction, and may keep part of the boundary. A larger repeat or a further search may find a weaker cut. Too few measurements could be compared to pass or fail our energies of oxides' boundaries. The mean error of r²SCAN was 0.83 J/m² for 2 loosely measured polycrystals, MgO and Al₂O₃ (45% of their size). Two or three ordered boundaries stood for each."}, {"for": ["TiN"], "about": "DFT at 0 K in the DFT code, on the lowest form that a search with potentials found, but for any that was set aside. r²SCAN relaxed it, and PBEsol and RPBE are single points, scaled to their own bulk volumes. The boundary has the crystal's own composition. The parted faces keep the boundary's repeat, or a small multiple of it, with no larger reconstruction, and may keep part of the boundary. A larger repeat or a further search may find a weaker cut. Our energies of conducting compounds' boundaries have no lab check, as we found no usable measurement."}], "members": [{"member": "MgO", "r²SCAN": 2.55, "HSE06": 2.36, "PBEsol": 2.36}, {"member": "TiN", "r²SCAN": 2.95, "PBEsol": 3.14, "RPBE": 2.09}], "agreement": {"margin": 0.04, "all methods": {"on_each_member's_sign": {"agree": 2, "disagree": 0}, "on_each_pair's_order": {"agree": 1, "disagree": 0}}, "PBEsol against r²SCAN": {"on_each_member's_sign": {"agree": 2, "disagree": 0}, "on_each_pair's_order": {"agree": 1, "disagree": 0}, "mean_difference": 0.0, "mean_absolute_difference_as_percent_of_the_mean_size": 6.9, "mean_absolute_difference_in_changes_between_members_as_percent_of_their_mean_size": 95.0}}}, {"quantity": "the excess volume, in Å³/Å²", "methods_and_checks": [{"for": ["MgO"], "about": "DFT at 0 K in the DFT code, on the lowest form that a search with potentials found, but for any that was set aside. r²SCAN relaxed it, and HSE06 and PBEsol are single points, scaled to their own bulk volumes. The boundary has the crystal's own composition. The parted faces keep the boundary's repeat, or a small multiple of it, with no larger reconstruction, and may keep part of the boundary. A larger repeat or a further search may find a weaker cut. Too few measurements could be compared to pass or fail our energies of oxides' boundaries. The mean error of r²SCAN was 0.83 J/m² for 2 loosely measured polycrystals, MgO and Al₂O₃ (45% of their size). Two or three ordered boundaries stood for each."}, {"for": ["TiN"], "about": "DFT at 0 K in the DFT code, on the lowest form that a search with potentials found, but for any that was set aside. r²SCAN relaxed it, and PBEsol and RPBE are single points, scaled to their own bulk volumes. The boundary has the crystal's own composition. The parted faces keep the boundary's repeat, or a small multiple of it, with no larger reconstruction, and may keep part of the boundary. A larger repeat or a further search may find a weaker cut. Our energies of conducting compounds' boundaries have no lab check, as we found no usable measurement."}], "members": [{"member": "MgO", "r²SCAN": 0.94}, {"member": "TiN", "r²SCAN": 0.41}]}]}